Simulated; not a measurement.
{"material": "amorphous SiO₂/largely crystalline HfO₂ with an oxide layer of 75% Be and 25% Ce", "family": "dipole layers between amorphous silica and largely crystalline hafnia", "design": {"dopant": "Be", "codopant": "Ce", "share": 25}, "added_cations_1e14_per_cm2": {"Be": 5.44, "Ce": 1.81}, "method": "Learned potentials made this structure. NEP89 quenched the two films, and PET-MAD relaxed them, and then, with every mass set to 25 u, melted the middle of the stack at 5000 K, held it at 3200 K for 4.5 ps, cooled it to 1400 K in 9 ps and then to 100 K, and relaxed it. r²SCAN at 500 eV (PAW, Γ point, dipole correction) then relaxed it for up to 12 steps, towards 0.12 eV/Å. Atoms tagged 0 stayed where the potentials put them, and those tagged 2 moved as one body. The undoped stacks' and crystalline oxides' values were calculated beforehand in the DFT code, with the same PAW files. A threshold shift is the vacuum step of a blank, which is the same stack with a layer of HfO₂, less this stack's.", "check_against_measurements": "This method missed its check: for six elements, differences between mean shifts were 0.32 V off, where 0.25 was allowed and predicting no change gives 0.44. That supports a large change's direction, and not its size. The other quantities are unchecked. No measured shift was compared for Be. No measured shift was compared for Ce.", "limits": "There is no silicon channel, gate metal or fixed charge, and the layer was put at the interface by hand. The potentials have no explicit long-range electrostatics. PET-MAD's energies favour large dipoles more than r²SCAN's do, so it probably exaggerates differences between layers. The slab's free faces can set its gap. The melt's height is fixed by an assumed volume for each oxide, which the added thickness mostly repeats.", "note": "This is one small glass. Its step scatters from glass to glass by 0.6 to 1.2 V, depending on the layer, so only the mean of many is a prediction. A state's shares are as the DFT code divides it among the atoms, and another division would give other shares.", "zero_of_the_shifts": "The blank only adds HfO₂ to HfO₂, which should shift nothing, yet its vacuum step lies 0.26 ± 0.05 V from that of the stack with no layer, for an unknown cause. So the zero of these shifts is unsure by about that much, and those from the blank were mostly more negative than the measured ones. This layer's mean shift is negative from the blank and positive from the stack with no layer, so the calculation doesn't show which way it moves a threshold.", "threshold_shift_of_all_cells_V": {"mean": -0.1, "standard_error": 0.067, "cells": 124, "mean_from_the_stack_with_no_layer": 0.153}, "r2SCAN": {"vacuum_step_hafnia_less_silica_eV": -2.08, "slab_gap_eV": 1.507, "highest_filled_state_shares": {"O": 0.94, "Si": 0.01, "Hf": 0.01, "Be": 0.02, "Ce": 0.01}, "lowest_empty_state_shares": {"O": 0.03, "Si": 0.0, "Hf": 0.0, "Be": 0.0, "Ce": 0.96}, "threshold_shift_V": 0.463, "largest_force_left_eV_per_angstrom": 0.065, "dopants": {"Be": {"effective_coordination_number": 3.25, "oxygen_bond_angstrom": 1.58, "share_of_its_oxygens_on_Si": 0.53, "share_of_its_oxygens_on_Hf": 0.53}, "Ce": {"effective_coordination_number": 4.19, "oxygen_bond_angstrom": 2.191, "share_of_its_oxygens_on_Si": 0.64, "share_of_its_oxygens_on_Hf": 0.36}}, "Si_O_Si_bridges": 40, "oxygens_on_one_Si": 17, "O_O_bonds": 0}, "structure_from_the_learned_potentials": {"cell_angstrom": [10.5, 10.5, 28.0], "elements": "O O O O Si O Si O O O O O Si O O Si Si Si O Si Si O O O Si O Si O O Si O O O Si O O O O O Si Si O O Si O O O O O Si Si O O O O O O Si Si O Si O O O Si Si O O Si O O Si O O Hf Hf O O O O O O O O O Hf Hf O Hf O Hf Hf Hf Hf O O Hf O Hf O O O O O O O O Hf Hf O Hf Hf Hf O O O Hf O O O O O O Hf O Hf O O O O O O Hf Hf O O O Hf O O O O Hf Hf O O O Be O O Be O O Be Be Be Ce O O O Be Ce", "tags": "101100001101111010111001000011101101111100010001011101000000111001010010112112121122211212111222212212111212222211222221211211111212212111122212111111111111111111", "positions_angstrom": [[4.868, 7.873, 10.08], [8.443, 6.073, 7.81], [3.982, 3.669, 14.02], [4.076, 7.215, 12.906], [9.724, 2.888, 8.291], [2.887, 0.908, 7.995], [4.263, 3.494, 6.963], [10.034, 6.24, 5.8], [0.894, 9.08, 10.05], [0.79, 0.276, 11.952], [4.219, 4.968, 6.296], [7.508, 4.927, 9.924], [3.387, 1.811, 9.275], [4.818, 5.244, 10.336], [9.324, 6.605, 10.385], [7.697, 0.242, 5.821], [1.481, 1.734, 11.802], [8.454, 5.959, 6.176], [6.58, 2.395, 10.077], [2.592, 6.952, 12.267], [0.215, 7.847, 15.58], [3.634, 6.554, 8.158], [2.22, 6.694, 5.994], [8.323, 3.192, 11.769], [1.938, 1.7, 6.909], [7.77, 4.581, 5.586], [6.352, 8.117, 6.08], [4.83, 7.526, 5.936], [6.644, 0.39, 16.51], [5.772, 1.025, 11.154], [9.498, 4.123, 14.095], [3.028, 2.708, 6.207], [8.91, 8.882, 9.029], [8.851, 5.493, 9.272], [8.655, 2.882, 7.104], [9.212, 1.905, 9.524], [6.096, 2.98, 15.372], [1.922, 5.652, 12.994], [2.139, 2.041, 10.333], [8.082, 2.013, 10.682], [7.491, 9.409, 8.464], [9.236, 10.458, 5.377], [0.541, 7.594, 7.895], [0.611, 9.203, 11.647], [6.641, 9.567, 5.348], [3.904, 3.24, 8.556], [10.012, 4.357, 8.926], [6.548, 9.799, 9.674], [6.643, 8.289, 7.663], [4.009, 6.527, 9.757], [5.482, 4.162, 14.456], [5.364, 9.965, 11.833], [7.672, 0.173, 7.455], [6.221, 4.714, 13.107], [0.144, 10.117, 7.662], [0.609, 8.67, 5.493], [5.844, 3.1, 6.792], [0.024, 8.908, 8.743], [0.727, 7.261, 6.294], [7.322, 1.73, 5.268], [8.67, 7.387, 11.683], [0.402, 2.846, 12.321], [2.669, 6.651, 10.664], [1.306, 0.767, 5.737], [0.179, 10.134, 6.032], [5.909, 8.833, 10.805], [0.671, 2.4, 7.71], [7.265, 9.105, 18.429], [3.73, 6.478, 6.561], [7.495, 7.1, 5.534], [4.529, 1.002, 10.039], [7.357, 3.101, 6.175], [10.298, 6.409, 14.987], [9.753, 9.128, 19.159], [7.494, 7.245, 22.303], [5.379, 5.614, 17.313], [8.52, 6.458, 12.978], [8.641, 1.996, 22.731], [4.2, 0.436, 17.143], [8.968, 3.747, 20.918], [4.45, 2.052, 19.118], [1.81, 7.994, 15.607], [3.391, 5.492, 22.729], [0.994, 3.743, 20.725], [0.954, 8.995, 22.684], [2.896, 0.162, 18.645], [8.251, 0.267, 18.838], [8.643, 8.994, 22.731], [8.381, 3.65, 18.567], [6.242, 3.748, 20.719], [2.792, 6.99, 18.945], [0.314, 1.774, 17.274], [8.586, 7.421, 18.434], [7.494, 3.746, 22.305], [3.397, 8.999, 22.728], [6.201, 8.997, 22.672], [4.833, 8.998, 21.198], [10.193, 7.85, 17.2], [10.085, 8.996, 21.209], [3.396, 1.996, 22.727], [9.595, 8.698, 11.934], [3.713, 3.746, 20.91], [6.629, 4.108, 17.761], [9.086, 5.533, 19.007], [1.921, 2.102, 18.494], [3.717, 7.246, 20.918], [4.442, 5.521, 19.168], [4.833, 1.998, 21.198], [7.496, 0.244, 22.305], [0.952, 1.997, 22.686], [10.084, 1.997, 21.21], [2.246, 3.744, 22.308], [5.525, 9.331, 17.176], [4.116, 3.779, 17.139], [8.966, 7.249, 20.913], [6.196, 5.496, 22.675], [2.246, 7.246, 22.309], [6.243, 7.244, 20.717], [0.995, 7.248, 20.724], [4.489, 9.104, 18.979], [3.716, 0.248, 20.911], [9.928, 9.146, 14.979], [1.175, 10.472, 17.441], [2.251, 0.245, 22.31], [2.621, 1.942, 12.929], [8.424, 10.424, 15.287], [5.274, 2.26, 12.173], [3.695, 6.918, 17.176], [7.15, 8.864, 14.723], [0.949, 5.5, 22.677], [7.074, 7.895, 11.511], [8.639, 5.498, 22.728], [4.83, 5.495, 21.2], [3.049, 3.72, 18.81], [6.2, 1.998, 22.672], [1.939, 8.762, 18.782], [4.621, 8.486, 15.565], [5.609, 2.198, 17.245], [9.721, 2.012, 19.097], [8.969, 0.246, 20.919], [0.995, 0.245, 20.729], [6.244, 0.245, 20.718], [6.224, 4.146, 11.173], [10.08, 5.499, 21.204], [8.89, 1.665, 14.566], [1.654, 8.274, 12.446], [7.468, 0.748, 11.49], [9.051, 3.058, 15.215], [9.219, 3.242, 16.8], [6.918, 6.895, 17.406], [3.242, 7.815, 15.955], [1.839, 5.319, 18.694], [9.209, 0.399, 17.091], [4.027, 2.465, 13.031], [0.529, 9.105, 18.076], [9.452, 3.208, 12.797], [1.609, 3.942, 14.151], [5.409, 5.593, 15.281], [1.188, 2.737, 15.727], [7.155, 1.903, 18.626], [9.378, 5.719, 14.022], [5.912, 7.524, 13.914]]}, "structure_after_r2SCAN": {"cell_angstrom": [10.5, 10.5, 28.0], "elements": "O O O O Si O Si O O O O O Si O O Si Si Si O Si Si O O O Si O Si O O Si O O O Si O O O O O Si Si O O Si O O O O O Si Si O O O O O O Si Si O Si O O O Si Si O O Si O O Si O O Hf Hf O O O O O O O O O Hf Hf O Hf O Hf Hf Hf Hf O O Hf O Hf O O O O O O O O Hf Hf O Hf Hf Hf O O O Hf O O O O O O Hf O Hf O O O O O O Hf Hf O O O Hf O O O O Hf Hf O O O Be O O Be O O Be Be Be Ce O O O Be Ce", "tags": "101100001101111010111001000011101101111100010001011101000000111001010010112112121122211212111222212212111212222211222221211211111212212111122212111111111111111111", "positions_angstrom": [[4.936, 7.901, 9.986], [8.443, 6.073, 7.81], [4.095, 3.872, 13.894], [4.268, 7.556, 12.794], [9.724, 2.888, 8.291], [2.887, 0.908, 7.995], [4.263, 3.494, 6.963], [10.034, 6.24, 5.8], [0.928, 9.159, 10.016], [0.769, 0.42, 11.922], [4.219, 4.968, 6.296], [7.51, 4.929, 9.872], [3.397, 1.818, 9.263], [4.781, 5.261, 10.302], [9.332, 6.609, 10.39], [7.697, 0.242, 5.821], [1.513, 1.847, 11.765], [8.454, 5.959, 6.176], [6.63, 2.358, 10.063], [2.759, 7.244, 12.25], [0.413, 8.296, 15.38], [3.634, 6.554, 8.158], [2.22, 6.694, 5.994], [8.381, 3.233, 11.769], [1.938, 1.7, 6.909], [7.77, 4.581, 5.586], [6.352, 8.117, 6.08], [4.83, 7.526, 5.936], [6.94, 0.822, 16.432], [5.827, 1.066, 11.132], [9.711, 4.488, 13.98], [3.028, 2.708, 6.207], [8.906, 8.877, 9.047], [8.867, 5.498, 9.262], [8.655, 2.882, 7.104], [9.24, 1.909, 9.534], [6.27, 3.326, 15.224], [2.133, 6.011, 13.096], [2.148, 2.106, 10.293], [8.138, 2.036, 10.717], [7.491, 9.409, 8.464], [9.236, 10.458, 5.377], [0.541, 7.594, 7.895], [0.661, 9.344, 11.602], [6.641, 9.567, 5.348], [3.904, 3.24, 8.556], [10.012, 4.357, 8.926], [6.546, 9.884, 9.647], [6.643, 8.289, 7.663], [4.028, 6.573, 9.734], [5.582, 4.452, 14.29], [5.405, 9.997, 11.823], [7.672, 0.173, 7.455], [6.305, 4.894, 12.917], [0.144, 10.117, 7.662], [0.609, 8.67, 5.493], [5.844, 3.1, 6.792], [0.024, 8.908, 8.743], [0.727, 7.261, 6.294], [7.322, 1.73, 5.268], [8.705, 7.49, 11.626], [0.458, 2.983, 12.274], [2.732, 6.816, 10.679], [1.306, 0.767, 5.737], [0.179, 10.134, 6.032], [5.908, 8.889, 10.748], [0.671, 2.4, 7.71], [7.508, 9.547, 18.315], [3.73, 6.478, 6.561], [7.495, 7.1, 5.534], [4.529, 1.033, 10.066], [7.357, 3.101, 6.175], [10.399, 6.883, 14.836], [10.003, 9.606, 18.956], [7.753, 7.717, 22.107], [5.597, 6.047, 17.095], [8.494, 6.71, 13.011], [8.901, 2.467, 22.535], [4.476, 0.854, 16.97], [9.227, 4.218, 20.722], [4.7, 2.51, 18.937], [2.01, 8.427, 15.406], [3.651, 5.963, 22.532], [1.253, 4.214, 20.529], [1.214, 9.466, 22.488], [3.154, 0.606, 18.453], [8.49, 0.732, 18.625], [8.902, 9.465, 22.535], [8.607, 4.119, 18.398], [6.502, 4.219, 20.522], [3.056, 7.461, 18.749], [0.574, 2.204, 17.147], [8.807, 7.898, 18.214], [7.754, 4.217, 22.108], [3.657, 9.47, 22.531], [6.461, 9.468, 22.476], [5.093, 9.469, 21.002], [10.413, 8.34, 17.002], [10.345, 9.468, 21.013], [3.656, 2.468, 22.531], [9.671, 8.77, 11.876], [3.972, 4.217, 20.714], [6.894, 4.593, 17.543], [9.278, 6.021, 18.799], [2.181, 2.541, 18.359], [3.977, 7.718, 20.722], [4.704, 5.988, 18.971], [5.092, 2.469, 21.001], [7.756, 0.716, 22.108], [1.212, 2.469, 22.49], [10.344, 2.468, 21.014], [2.506, 4.216, 22.112], [5.814, 9.722, 16.989], [4.36, 4.224, 16.981], [9.226, 7.72, 20.717], [6.456, 5.968, 22.479], [2.506, 7.717, 22.112], [6.503, 7.716, 20.52], [1.255, 7.72, 20.528], [4.74, 9.52, 18.782], [3.976, 0.72, 20.715], [10.143, 9.619, 14.773], [1.443, 10.918, 17.246], [2.511, 0.717, 22.113], [2.686, 2.09, 12.863], [8.648, 10.877, 15.081], [5.34, 2.301, 12.164], [3.907, 7.346, 16.962], [7.325, 9.361, 14.66], [1.209, 5.972, 22.48], [7.123, 8.005, 11.431], [8.899, 5.97, 22.531], [5.09, 5.967, 21.004], [3.293, 4.183, 18.638], [6.46, 2.47, 22.475], [2.18, 9.221, 18.6], [4.834, 8.907, 15.379], [5.851, 2.617, 17.107], [9.961, 2.468, 18.921], [9.229, 0.717, 20.722], [1.255, 0.716, 20.532], [6.504, 0.716, 20.522], [6.216, 4.162, 11.084], [10.34, 5.97, 21.007], [9.108, 2.15, 14.288], [1.79, 8.539, 12.412], [7.521, 0.773, 11.539], [9.266, 3.497, 15.108], [9.439, 3.658, 16.647], [7.08, 7.438, 17.138], [3.442, 8.242, 15.752], [2.098, 5.788, 18.513], [9.46, 0.86, 16.87], [4.109, 2.584, 13.007], [0.772, 9.561, 17.882], [9.458, 3.204, 12.906], [1.722, 4.145, 13.891], [5.552, 5.92, 15.066], [1.426, 3.167, 15.644], [7.404, 2.387, 18.484], [9.52, 6.054, 13.954], [6.122, 7.923, 13.816]]}, "run_times": ["melt and quench of 2 cells with the learned potential PET-MAD, 64 runs (162 atoms): 1,854 to 4,591 s each on 4 vCPUs (AMD EPYC, Intel Xeon).", "r²SCAN relaxation, 128 runs (162 atoms): 320 to 6,192 s each on 16 vCPUs (AMD EPYC, Intel Xeon).", "HSE06 single point, 4 runs (162 atoms): 455 to 1,738 s each on 16 vCPUs (AMD EPYC, Intel Xeon)."]}